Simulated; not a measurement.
{"formula": "ZnIn4P4S", "space_group": "R3m", "property": "core-level shift in X-ray photoemission", "of": {"line": "Zn 2p", "reference": "zinc, in space group 194"}, "method": {"name": "r²SCAN without spin–orbit coupling, with a core electron taken out of one atom in a supercell of 160 atoms, and the valence electrons relaxed (ΔSCF). Our own script subtracts the reference crystal's result", "program": "VASP 6.6.1, with our DFT code and pydefect 0.10.1 for a charged supercell's images", "known_error": "In our tests on 31 lines of mostly covalent crystals with a gap and no oxygen or halogen, it missed the measured shifts by 0.3 eV on average, usually too high, and by about 0.9 in diamond, AlN and ZnS, while in ionic oxides most shifts were about 1 eV too high."}, "notes": ["The hole leaves the supercell charged. The screening part includes a correction of +0.15 eV for its periodic images, with the electrons' permittivity of 8.5 to 8.8 that our DFT code gives in r²SCAN.", "Counted from the valence band's top, as the known error's measurements of such crystals are too, a shift tells as much of that top as of the atom's charge. Counted from the Fermi level, as most spectra are, the line would lie higher by up to that top's real distance from the conduction band. The top is r²SCAN's, whose error differs between kinds of state, so a small shift between two crystals with unlike tops may be the functional's.", "A positive shift is a higher binding energy than the reference's. The initial-state part is from the level's depth in the ground state, and the screening part is positive where the hole is screened less well than in the reference. Satellites, vibrations and surfaces are left out.", "The level's depth is from the crystal's own cell, and the screening part from two runs of the supercell with the same settings, with the hole and without. There the hole's atom is a species of its own, and the others may have softer PAW files.", "The reference was calculated at its measured structure."], "caution": "The crystal's structure or ground state is in some doubt; see the notes after the results.", "structure": {"cell": {"a": 4.113, "c": 50.026}, "sites": [["Zn", "3a", 0, 0, 0], ["In", "3a", 0, 0, 0.2001], ["In", "3a", 0, 0, 0.3966], ["In", "3a", 0, 0, 0.6015], ["In", "3a", 0, 0, 0.7983], ["P", "3a", 0, 0, 0.0461], ["P", "3a", 0, 0, 0.2513], ["P", "3a", 0, 0, 0.4478], ["P", "3a", 0, 0, 0.8495], ["S", "3a", 0, 0, 0.6516]], "relaxed_in": "r²SCAN+rVV10", "starting_structure": "a calculated one, made by putting other elements into a structure from the Materials Project or the Crystallography Open Database and relaxing it with the learned potential PET-OMat"}, "values": {"binding_energy_from_the_valence_band_top_eV": 1021.74, "binding_energy_shift_eV": -0.06, "initial_state_part_eV": -1.16, "screening_part_eV": 1.1, "counted_from": "the valence band's top", "reference_counted_from": "the Fermi level"}, "ground_state": {"method": "r²SCAN+rVV10", "program": "our DFT code", "energy_above_hull_meV_per_atom": 38, "magnetic_order": "none"}, "notes_on_the_results": {"notes": ["The remaining notes are on the crystal's structure and ground state.", "At its size, the gap in r²SCAN+rVV10 is typically 20 to 40% too narrow, by our tests, and can be under half the real one."]}, "run_times": {"this_property": ["Our DFT code, r²SCAN DFPT permittivity and Born charges with their ground state (10 atoms, 169 k-points, 675-point k-mesh for the density and further k-points of its own for the field's response): 91 s on 16 vCPUs (AMD EPYC).", "pydefect, image-charge correction: 3 s on 4 vCPUs (AMD EPYC).", "Its runs, timed or not, include those on its reference."]}}